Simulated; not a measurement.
{"material": "amorphous SiO₂/largely crystalline HfO₂ with an oxide layer of 50% Ag and 50% Sn", "family": "dipole layers between amorphous silica and largely crystalline hafnia", "design": {"dopant": "Ag", "codopant": "Sn", "share": 50}, "added_cations_1e14_per_cm2": {"Ag": 3.63, "Sn": 3.63}, "method": "Learned potentials made this structure. NEP89 quenched the two films, and PET-MAD relaxed them, and then, with every mass set to 25 u, melted the middle of the stack at 5000 K, held it at 3200 K for 4.5 ps, cooled it to 1400 K in 9 ps and then to 100 K, and relaxed it. r²SCAN at 500 eV (PAW, Γ point, dipole correction) then relaxed it for up to 12 steps, towards 0.12 eV/Å. Atoms tagged 0 stayed where the potentials put them, and those tagged 2 moved as one body. The undoped stacks' and crystalline oxides' values were calculated beforehand in the DFT code, with the same PAW files. A threshold shift is the vacuum step of a blank, which is the same stack with a layer of HfO₂, less this stack's.", "check_against_measurements": "This method missed its check: for six elements, differences between mean shifts were 0.32 V off, where 0.25 was allowed and predicting no change gives 0.44. That supports a large change's direction, and not its size. The other quantities are unchecked. No measured shift was compared for Ag. No measured shift was compared for Sn.", "limits": "There is no silicon channel, gate metal or fixed charge, and the layer was put at the interface by hand. The potentials have no explicit long-range electrostatics. PET-MAD's energies favour large dipoles more than r²SCAN's do, so it probably exaggerates differences between layers. The slab's free faces can set its gap. The melt's height is fixed by an assumed volume for each oxide, which the added thickness mostly repeats.", "note": "This is one small glass. Its step scatters from glass to glass by 0.6 to 1.2 V, depending on the layer, so only the mean of many is a prediction. A state's shares are as the DFT code divides it among the atoms, and another division would give other shares.", "zero_of_the_shifts": "The blank only adds HfO₂ to HfO₂, which should shift nothing, yet its vacuum step lies 0.26 ± 0.05 V from that of the stack with no layer, for an unknown cause. So the zero of these shifts is unsure by about that much, and those from the blank were mostly more negative than the measured ones.", "threshold_shift_of_all_cells_V": {"mean": -0.548, "standard_error": 0.089, "cells": 108, "mean_from_the_stack_with_no_layer": -0.274}, "r2SCAN": {"vacuum_step_hafnia_less_silica_eV": -0.96, "slab_gap_eV": 0.884, "highest_filled_state_shares": {"Si": 0.0, "O": 0.42, "Hf": 0.03, "Ag": 0.55, "Sn": 0.0}, "lowest_empty_state_shares": {"Si": 0.01, "O": 0.55, "Hf": 0.02, "Ag": 0.07, "Sn": 0.36}, "threshold_shift_V": -0.58, "largest_force_left_eV_per_angstrom": 0.479, "dopants": {"Ag": {"effective_coordination_number": 4.0, "oxygen_bond_angstrom": 2.391, "share_of_its_oxygens_on_Si": 0.27, "share_of_its_oxygens_on_Hf": 0.73}, "Sn": {"effective_coordination_number": 4.65, "oxygen_bond_angstrom": 2.024, "share_of_its_oxygens_on_Si": 0.18, "share_of_its_oxygens_on_Hf": 0.76}}, "Si_O_Si_bridges": 44, "oxygens_on_one_Si": 8, "O_O_bonds": 0}, "structure_from_the_learned_potentials": {"cell_angstrom": [10.5, 10.5, 30.0], "elements": "Si O Si O O O O Si Si Si O Si Si O O O O O Si O O O Si Si O O Si O O Si Si O Si O O O O O Si O O Si O O O O O Si Si O O O O Si Si O O O O O O Si Si O O O O Si O Si O O O Hf Hf O Hf Hf O Hf Hf O O O O O O O O O Hf Hf Hf O O O O O O O Hf Hf Hf Hf O O O O Hf O O O Hf O O Hf O O O O O Hf O O O O O Hf O O O O Hf O Hf Hf Hf Hf O O O O O Hf O O O Ag O O O Sn Ag Sn O Ag O Ag Sn O O Sn", "tags": "111110010000110110011101010101100001001110000101001011000001110010111011222111211211211111222111121211121212111112122212112122121112111112111221111111111111111111", "positions_angstrom": [[6.232, 6.892, 9.96], [5.594, 7.798, 16.694], [1.709, 4.231, 11.013], [3.465, 1.418, 12.476], [7.309, 0.304, 10.358], [4.228, 0.771, 6.434], [3.615, 0.023, 8.788], [10.273, 6.546, 10.631], [8.544, 1.323, 6.55], [1.654, 8.799, 7.054], [7.317, 7.693, 6.531], [6.32, 3.353, 6.586], [7.577, 4.913, 11.542], [7.371, 3.674, 10.465], [10.498, 6.438, 8.975], [6.424, 6.022, 11.307], [8.932, 5.757, 11.152], [3.289, 8.769, 6.885], [4.272, 9.977, 7.403], [6.651, 8.406, 10.127], [1.023, 0.071, 12.316], [5.466, 5.265, 17.439], [1.027, 1.058, 6.265], [6.03, 3.206, 9.622], [3.034, 5.487, 8.451], [5.099, 2.289, 10.553], [7.544, 6.204, 7.174], [10.436, 8.087, 11.234], [8.376, 9.32, 8.414], [4.96, 1.245, 11.796], [6.687, 4.375, 14.597], [3.107, 3.1, 7.56], [0.102, 6.146, 7.395], [7.594, 2.522, 6.001], [7.888, 10.376, 6.134], [7.376, 4.411, 13.079], [9.104, 5.886, 6.867], [1.35, 9.315, 8.596], [1.949, 1.352, 11.878], [9.86, 10.495, 10.264], [0.902, 5.602, 11.363], [2.081, 4.222, 8.095], [1.308, 1.248, 7.871], [0.946, 4.78, 7.088], [2.177, 1.953, 5.487], [4.169, 10.388, 17.052], [8.712, 1.345, 8.194], [6.401, 9.631, 11.117], [7.343, 9.203, 7.134], [6.665, 4.953, 6.593], [6.249, 1.296, 12.747], [1.139, 9.95, 6.007], [5.482, 3.286, 14.789], [3.984, 5.466, 9.737], [8.544, 0.18, 9.318], [5.803, 9.532, 7.526], [6.145, 2.661, 8.064], [0.892, 7.412, 6.746], [7.179, 6.339, 8.752], [6.065, 5.863, 14.897], [1.375, 3.764, 9.493], [10.214, 9.724, 11.681], [2.012, 0.276, 8.982], [4.918, 3.121, 5.749], [3.258, 4.79, 11.034], [10.025, 1.533, 5.905], [1.972, 1.123, 10.3], [5.184, 6.325, 16.202], [5.235, 4.566, 9.346], [3.613, 2.255, 6.26], [4.603, 6.951, 9.815], [4.895, 10.245, 11.125], [2.125, 9.672, 22.664], [9.131, 8.0, 23.794], [0.392, 5.564, 22.186], [0.49, 6.575, 20.225], [9.299, 2.708, 21.684], [8.717, 2.355, 16.474], [9.141, 4.574, 22.692], [1.907, 2.583, 17.247], [5.906, 9.264, 20.577], [7.382, 6.755, 23.922], [5.917, 5.041, 19.896], [6.82, 0.672, 21.191], [5.629, 1.608, 23.369], [8.225, 6.944, 17.981], [8.306, 5.602, 20.221], [2.888, 2.018, 15.524], [3.647, 6.284, 15.793], [2.895, 9.193, 14.719], [3.872, 0.273, 23.201], [7.373, 0.272, 23.213], [5.629, 8.009, 23.788], [4.086, 8.705, 20.08], [3.805, 3.639, 21.007], [6.477, 10.079, 18.782], [2.298, 4.61, 17.841], [3.884, 9.195, 24.504], [1.545, 5.404, 14.713], [9.132, 1.604, 23.384], [0.21, 0.467, 19.209], [2.266, 9.477, 16.527], [6.147, 9.665, 16.825], [3.892, 5.567, 22.184], [9.757, 8.969, 18.586], [2.131, 1.608, 23.366], [9.056, 1.452, 20.13], [2.12, 7.102, 21.988], [4.262, 4.337, 19.026], [3.857, 1.141, 21.397], [1.665, 2.107, 19.335], [2.245, 7.761, 17.779], [2.079, 2.574, 21.491], [5.642, 4.581, 22.681], [1.309, 0.57, 17.372], [0.371, 0.27, 23.212], [5.622, 7.101, 21.982], [3.881, 6.753, 23.925], [5.619, 2.46, 19.558], [0.377, 9.19, 24.513], [6.613, 9.107, 12.629], [7.317, 1.486, 19.082], [7.371, 9.193, 24.513], [5.76, 0.154, 15.063], [2.141, 4.578, 22.683], [0.382, 6.75, 23.931], [7.44, 3.315, 21.438], [7.397, 5.565, 22.184], [0.425, 3.732, 21.129], [7.843, 4.164, 15.727], [8.031, 3.347, 18.297], [5.631, 9.673, 22.652], [7.519, 0.084, 13.899], [10.276, 6.256, 16.471], [7.328, 5.165, 18.515], [9.158, 7.438, 19.868], [5.564, 2.652, 21.585], [2.128, 8.004, 23.793], [3.957, 2.757, 17.68], [0.102, 3.239, 16.316], [0.527, 1.117, 21.416], [9.134, 7.097, 21.986], [9.125, 9.668, 22.667], [2.298, 7.73, 19.945], [9.078, 9.876, 12.77], [8.522, 1.544, 14.711], [1.367, 9.497, 19.913], [4.635, 9.006, 13.611], [9.141, 0.949, 17.787], [6.656, 1.469, 17.02], [7.92, 9.239, 15.78], [1.83, 6.118, 16.647], [3.194, 3.975, 14.28], [4.828, 1.785, 16.071], [1.45, 2.953, 12.015], [1.984, 7.455, 13.85], [0.502, 8.793, 15.815], [3.603, 0.451, 19.207], [10.055, 4.832, 14.815], [7.528, 8.319, 20.517], [3.439, 5.936, 20.105], [9.385, 8.195, 16.75]]}, "structure_after_r2SCAN": {"cell_angstrom": [10.5, 10.5, 30.0], "elements": "Si O Si O O O O Si Si Si O Si Si O O O O O Si O O O Si Si O O Si O O Si Si O Si O O O O O Si O O Si O O O O O Si Si O O O O Si Si O O O O O O Si Si O O O O Si O Si O O O Hf Hf O Hf Hf O Hf Hf O O O O O O O O O Hf Hf Hf O O O O O O O Hf Hf Hf Hf O O O O Hf O O O Hf O O Hf O O O O O Hf O O O O O Hf O O O O Hf O Hf Hf Hf Hf O O O O O Hf O O O Ag O O O Sn Ag Sn O Ag O Ag Sn O O Sn", "tags": "111110010000110110011101010101100001001110000101001011000001110010111011222111211211211111222111121211121212111112122212112122121112111112111221111111111111111111", "positions_angstrom": [[6.218, 6.909, 9.941], [5.574, 7.891, 16.471], [1.716, 4.244, 11.007], [3.479, 1.458, 12.454], [7.316, 0.319, 10.354], [4.228, 0.771, 6.434], [3.615, 0.023, 8.788], [10.341, 6.586, 10.601], [8.544, 1.323, 6.55], [1.654, 8.799, 7.054], [7.317, 7.693, 6.531], [6.32, 3.353, 6.586], [7.66, 4.961, 11.379], [7.417, 3.703, 10.354], [10.498, 6.438, 8.975], [6.451, 6.023, 11.278], [8.964, 5.856, 11.043], [3.289, 8.769, 6.885], [4.272, 9.977, 7.403], [6.627, 8.423, 10.104], [1.042, 0.102, 12.324], [5.692, 5.383, 17.228], [1.027, 1.058, 6.265], [6.034, 3.232, 9.59], [3.034, 5.487, 8.451], [5.091, 2.341, 10.528], [7.544, 6.204, 7.174], [10.554, 8.11, 11.26], [8.376, 9.32, 8.414], [4.96, 1.28, 11.75], [7.008, 4.532, 14.39], [3.107, 3.1, 7.56], [0.102, 6.146, 7.395], [7.594, 2.522, 6.001], [7.888, 10.376, 6.134], [7.666, 4.45, 12.914], [9.104, 5.886, 6.867], [1.35, 9.315, 8.596], [1.962, 1.385, 11.865], [9.87, 10.501, 10.255], [0.917, 5.613, 11.364], [2.081, 4.222, 8.095], [1.308, 1.248, 7.871], [0.946, 4.78, 7.088], [2.177, 1.953, 5.487], [4.219, 10.553, 16.903], [8.712, 1.345, 8.194], [6.384, 9.654, 11.082], [7.343, 9.203, 7.134], [6.665, 4.953, 6.593], [6.262, 1.368, 12.672], [1.139, 9.95, 6.007], [5.9, 3.45, 14.781], [3.984, 5.474, 9.733], [8.544, 0.18, 9.318], [5.803, 9.532, 7.526], [6.145, 2.661, 8.064], [0.892, 7.412, 6.746], [7.179, 6.339, 8.752], [6.462, 6.028, 14.743], [1.378, 3.771, 9.496], [10.245, 9.753, 11.665], [2.012, 0.276, 8.982], [4.918, 3.121, 5.749], [3.269, 4.786, 11.039], [10.025, 1.533, 5.905], [1.969, 1.134, 10.295], [5.402, 6.38, 15.955], [5.242, 4.597, 9.329], [3.613, 2.255, 6.26], [4.588, 6.962, 9.833], [4.89, 10.283, 11.09], [2.363, 9.84, 22.494], [9.369, 8.169, 23.624], [0.63, 5.732, 22.016], [0.73, 6.74, 20.064], [9.534, 2.893, 21.524], [8.77, 2.284, 16.339], [9.379, 4.743, 22.521], [2.155, 2.75, 17.138], [6.12, 9.35, 20.44], [7.62, 6.924, 23.752], [6.119, 5.257, 19.735], [7.087, 0.8, 20.995], [5.868, 1.776, 23.198], [8.373, 7.106, 17.769], [8.598, 5.685, 20.025], [3.108, 2.299, 15.341], [3.917, 6.121, 15.336], [2.943, 8.979, 14.735], [4.11, 0.441, 23.031], [7.612, 0.44, 23.043], [5.867, 8.177, 23.618], [4.311, 8.809, 19.947], [4.046, 3.828, 20.838], [6.646, 10.17, 18.618], [2.521, 4.8, 17.544], [4.122, 9.363, 24.334], [1.416, 5.534, 14.487], [9.37, 1.773, 23.214], [0.444, 0.671, 19.06], [2.369, 9.642, 16.44], [6.128, 9.755, 16.707], [4.13, 5.735, 22.014], [9.933, 9.148, 18.545], [2.369, 1.777, 23.196], [9.294, 1.758, 19.872], [2.358, 7.27, 21.817], [4.479, 4.511, 18.87], [4.097, 1.342, 21.248], [1.9, 2.324, 19.17], [2.549, 7.915, 17.575], [2.322, 2.764, 21.351], [5.88, 4.749, 22.511], [1.427, 0.806, 17.182], [0.609, 0.439, 23.041], [5.86, 7.269, 21.812], [4.12, 6.922, 23.755], [5.875, 2.662, 19.411], [0.615, 9.359, 24.343], [6.63, 9.147, 12.593], [7.482, 1.58, 18.972], [7.609, 9.362, 24.343], [5.801, 0.289, 14.961], [2.379, 4.747, 22.513], [0.62, 6.918, 23.761], [7.669, 3.491, 21.279], [7.635, 5.733, 22.014], [0.666, 3.907, 20.971], [8.356, 4.394, 15.379], [8.159, 3.491, 17.971], [5.869, 9.842, 22.482], [7.535, 0.164, 13.791], [10.632, 6.458, 16.655], [7.536, 5.312, 18.394], [9.39, 7.548, 19.733], [5.799, 2.84, 21.448], [2.366, 8.172, 23.623], [4.182, 2.883, 17.558], [0.216, 3.273, 16.282], [0.745, 1.28, 21.226], [9.373, 7.266, 21.816], [9.363, 9.836, 22.497], [2.527, 7.875, 19.793], [9.118, 9.834, 12.762], [8.598, 1.645, 14.513], [1.662, 9.69, 19.603], [4.659, 8.844, 13.545], [9.289, 0.939, 17.592], [6.801, 1.565, 16.892], [7.926, 9.412, 15.673], [2.217, 6.362, 16.377], [3.344, 4.138, 13.976], [5.012, 1.964, 15.913], [1.447, 2.975, 12.017], [1.362, 7.894, 13.56], [0.517, 8.99, 15.708], [3.845, 0.628, 19.11], [10.262, 4.99, 15.409], [7.7, 8.344, 20.319], [3.622, 6.081, 19.887], [9.426, 8.549, 16.717]]}, "run_times": ["melt and quench of 2 cells with the learned potential PET-MAD, 64 runs (162 atoms): 2,588 to 4,811 s each on 4 vCPUs (AMD EPYC, Intel Xeon).", "r²SCAN relaxation, 127 runs (162 atoms): 123 to 1,212 s each on 16 vCPUs (AMD EPYC, Intel Xeon).", "HSE06 single point, 3 runs (162 atoms): 427 to 565 s each on 16 vCPUs (AMD EPYC)."]}